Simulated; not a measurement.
{"material": "amorphous Ge₀.₇Ga₀.₃O₁.₈₅ on 4H-SiC", "family": "amorphous insulators on GaN and silicon carbide", "design": {"channel": "4H-SiC", "host": "Ge", "guest": "Ga", "share": 0.3, "nitrogen": 0}, "what": "one periodic stack of amorphous Ge₀.₇Ga₀.₃O₁.₈₅ and 4H-SiC(0001), with two interfaces", "formula": "Ga12C120Ge28H24O86Si120", "method": "Quenched from the melt with the learned potential PET-MAD, and partly relaxed in r²SCAN with the channel's inner planes held. The barriers use this stack's line-up, HSE06 edges for the channel, and dielectric-dependent PBE0 edges for the vibrating glass. The channel is two mirrored halves, whose backs are capped with hydrogen and face each other across a gap.", "check_against_measurements": {"summary": "Barriers for holes were compared with 18 photoemission values from three groups, mostly of simple oxides on GaN. A change of insulator within one group's values was 0.63 eV off, against 1.03 eV for predicting no change, but among the metal oxides alone it was hardly better than predicting no change. Barriers for electrons failed the same check (1.6 eV off, no better than no change), and oxynitrides, the interface's own dipole and the other properties are unchecked.", "properties": {"barrier for holes": {"bar": "missed, with an error in a change of 0.63 eV, where 0.5 was allowed and predicting no change gives 1.03", "least_change_taken_as_resolved": "0.65 eV"}}, "failed": {"barrier for electrons": "an error in a change of 1.63 eV, against a bar of 0.50 and 1.60 for predicting no change"}}, "known_limit": "Against 12 measured cases on GaN and SiC, ten of this method's conduction edges were within about 0.8 eV, as often high as low. MgO's was about 3 eV too low, and that of an oxide of Al and Ti 1.5 eV too high. So a change in the barrier for electrons between insulators was no better than predicting none.", "caveats": ["By our own rule, a cell is partly crystallised if its cations' strongest Bragg peak is over half a perfect crystal's. Glassy ones have 0.15 to 0.4 of it, and some lie between.", "The hybrid's gaps of these glasses can miss those of real films by about 2 eV either way. Silica's is 9.9 eV against a measured 8.9 (Afanas'ev and Stesmans, 2000), and MgO's barriers on GaN are 2.3 eV for holes and 0.1 for electrons, against a measured 1.2 and 2.8 (Supardan and colleagues, 2019)."], "quench_ps": 13.8, "partly_crystallised": false, "strongest_bragg_peak_of_the_cations": 0.439, "barriers_ev": {"electrons": -0.375, "holes": 3.37}, "r2scan_gap_at_one_k_point_ev": 1.118, "largest_force_left_ev_angstrom": 0.035, "structure_from_learned_potential": {"lattice_angstrom": [[9.228, 5.328, 0.0], [-9.228, 5.328, 0.0], [0.0, 0.0, 47.727]], "sites_fractional": [["Si", 0.0019, 0.5049, 0.5733], ["Si", 0.1682, 0.8402, 0.5722], ["Si", 0.9993, 0.0051, 0.5736], ["Si", 0.1728, 0.3367, 0.576], ["Si", 0.3301, 0.6725, 0.5757], ["Si", 0.3333, 0.1703, 0.5748], ["Si", 0.5029, 0.5017, 0.5756], ["Si", 0.6647, 0.8386, 0.5737], ["Si", 0.5, 0.0084, 0.5758], ["Si", 0.669, 0.3392, 0.5747], ["Si", 0.8402, 0.6743, 0.576], ["Si", 0.8332, 0.1729, 0.5744], ["C", 0.1674, 0.6711, 0.5599], ["C", 0.3348, 0.0061, 0.5607], ["C", 0.1671, 0.1697, 0.5611], ["C", 0.3367, 0.5064, 0.5627], ["C", 0.4977, 0.8377, 0.5621], ["C", 0.5009, 0.3363, 0.561], ["C", 0.6696, 0.6707, 0.5626], ["C", 0.8324, 0.0052, 0.5608], ["C", 0.6684, 0.1724, 0.5612], ["C", 0.8351, 0.506, 0.5612], ["C", 0.0001, 0.8389, 0.5607], ["C", 0.0036, 0.3366, 0.5621], ["Si", 0.1671, 0.6672, 0.5211], ["Si", 0.334, 0.0015, 0.5215], ["Si", 0.1669, 0.1672, 0.5217], ["Si", 0.334, 0.5013, 0.5224], ["Si", 0.499, 0.8339, 0.5221], ["Si", 0.5, 0.3336, 0.5218], ["Si", 0.6671, 0.6668, 0.5223], ["Si", 0.8331, 0.0011, 0.5214], ["Si", 0.6668, 0.1676, 0.5218], ["Si", 0.8333, 0.5013, 0.5218], ["Si", 0.9995, 0.8339, 0.5214], ["Si", 0.0008, 0.3336, 0.522], ["C", 0.1667, 0.5, 0.5084], ["C", 0.3333, 0.8333, 0.5084], ["C", 0.1667, 1.0, 0.5084], ["C", 0.3333, 0.3333, 0.5084], ["C", 0.5, 0.6667, 0.5084], ["C", 0.5, 0.1667, 0.5084], ["C", 0.6667, 0.5, 0.5084], ["C", 0.8333, 0.8333, 0.5084], ["C", 0.6667, 1.0, 0.5084], ["C", 0.8333, 0.3333, 0.5084], ["C", 0.0, 0.6667, 0.5084], ["C", 0.0, 0.1667, 0.5084], ["Si", 0.1667, 0.5, 0.4687], ["Si", 0.3333, 0.8333, 0.4687], ["Si", 0.1667, 1.0, 0.4687], ["Si", 0.3333, 0.3333, 0.4687], ["Si", 0.5, 0.6667, 0.4687], ["Si", 0.5, 0.1667, 0.4687], ["Si", 0.6667, 0.5, 0.4687], ["Si", 0.8333, 0.8333, 0.4687], ["Si", 0.6667, 1.0, 0.4687], ["Si", 0.8333, 0.3333, 0.4687], ["Si", 0.0, 0.6667, 0.4687], ["Si", 0.0, 0.1667, 0.4687], ["C", 0.1667, 0.6667, 0.4555], ["C", 0.3333, 0.0, 0.4555], ["C", 0.1667, 0.1667, 0.4555], ["C", 0.3333, 0.5, 0.4555], ["C", 0.5, 0.8333, 0.4555], ["C", 0.5, 0.3333, 0.4555], ["C", 0.6667, 0.6667, 0.4555], ["C", 0.8333, 0.0, 0.4555], ["C", 0.6667, 0.1667, 0.4555], ["C", 0.8333, 0.5, 0.4555], ["C", 0.0, 0.8333, 0.4555], ["C", 0.0, 0.3333, 0.4555], ["Si", 0.1667, 0.6667, 0.4159], ["Si", 0.3333, 0.0, 0.4159], ["Si", 0.1667, 0.1667, 0.4159], ["Si", 0.3333, 0.5, 0.4159], ["Si", 0.5, 0.8333, 0.4159], ["Si", 0.5, 0.3333, 0.4159], ["Si", 0.6667, 0.6667, 0.4159], ["Si", 0.8333, 0.0, 0.4159], ["Si", 0.6667, 0.1667, 0.4159], ["Si", 0.8333, 0.5, 0.4159], ["Si", 0.0, 0.8333, 0.4159], ["Si", 0.0, 0.3333, 0.4159], ["C", 1.0, 0.5, 0.4028], ["C", 0.1667, 0.8333, 0.4028], ["C", 0.0, 0.0, 0.4028], ["C", 0.1667, 0.3333, 0.4028], ["C", 0.3333, 0.6667, 0.4028], ["C", 0.3333, 0.1667, 0.4028], ["C", 0.5, 0.5, 0.4028], ["C", 0.6667, 0.8333, 0.4028], ["C", 0.5, 1.0, 0.4028], ["C", 0.6667, 0.3333, 0.4028], ["C", 0.8333, 0.6667, 0.4028], ["C", 0.8333, 0.1667, 0.4028], ["Si", 1.0, 0.5, 0.3632], ["Si", 0.1667, 0.8333, 0.3632], ["Si", 0.0, 0.0, 0.3632], ["Si", 0.1667, 0.3333, 0.3632], ["Si", 0.3333, 0.6667, 0.3632], ["Si", 0.3333, 0.1667, 0.3632], ["Si", 0.5, 0.5, 0.3632], ["Si", 0.6667, 0.8333, 0.3632], ["Si", 0.5, 1.0, 0.3632], ["Si", 0.6667, 0.3333, 0.3632], ["Si", 0.8333, 0.6667, 0.3632], ["Si", 0.8333, 0.1667, 0.3632], ["C", 0.1667, 0.6667, 0.35], ["C", 0.3333, 0.0, 0.35], ["C", 0.1667, 0.1667, 0.35], ["C", 0.3333, 0.5, 0.35], ["C", 0.5, 0.8333, 0.35], ["C", 0.5, 0.3333, 0.35], ["C", 0.6667, 0.6667, 0.35], ["C", 0.8333, 0.0, 0.35], ["C", 0.6667, 0.1667, 0.35], ["C", 0.8333, 0.5, 0.35], ["C", 0.0, 0.8333, 0.35], ["C", 0.0, 0.3333, 0.35], ["H", 0.1667, 0.6667, 0.3275], ["H", 0.3333, 0.0, 0.3275], ["H", 0.1667, 0.1667, 0.3275], ["H", 0.3333, 0.5, 0.3275], ["H", 0.5, 0.8333, 0.3275], ["H", 0.5, 0.3333, 0.3275], ["H", 0.6667, 0.6667, 0.3275], ["H", 0.8333, 0.0, 0.3275], ["H", 0.6667, 0.1667, 0.3275], ["H", 0.8333, 0.5, 0.3275], ["H", 0.0, 0.8333, 0.3275], ["H", 0.0, 0.3333, 0.3275], ["Si", 0.003, 0.5, 0.0013], ["Si", 0.1646, 0.8343, 0.0005], ["Si", 0.9981, 0.0021, 0.001], ["Si", 0.1671, 0.3334, 0.9998], ["Si", 0.3308, 0.6677, 0.0007], ["Si", 0.3315, 0.165, 0.002], ["Si", 0.4944, 0.4951, 0.9987], ["Si", 0.662, 0.8323, 0.9994], ["Si", 0.4978, 0.9988, 0.001], ["Si", 0.6643, 0.3346, 0.9992], ["Si", 0.8373, 0.6678, 0.9988], ["Si", 0.8312, 0.167, 0.0004], ["C", 0.167, 0.6691, 0.014], ["C", 0.3317, 0.9987, 0.0137], ["C", 0.1652, 0.1676, 0.0139], ["C", 0.3321, 0.5009, 0.0129], ["C", 0.4981, 0.8321, 0.0139], ["C", 0.4992, 0.3337, 0.0136], ["C", 0.6654, 0.6644, 0.0107], ["C", 0.8291, 0.9984, 0.013], ["C", 0.6645, 0.1679, 0.0128], ["C", 0.8333, 0.4998, 0.0126], ["C", 0.9987, 0.8346, 0.0134], ["C", 0.0002, 0.3313, 0.0134], ["Si", 0.167, 0.6674, 0.0531], ["Si", 0.333, 0.9995, 0.053], ["Si", 0.1662, 0.1671, 0.0531], ["Si", 0.3332, 0.5002, 0.0526], ["Si", 0.4997, 0.8329, 0.053], ["Si", 0.5003, 0.3339, 0.0528], ["Si", 0.6664, 0.666, 0.0518], ["Si", 0.8322, 0.9995, 0.0527], ["Si", 0.6663, 0.1672, 0.0526], ["Si", 0.833, 0.5, 0.0524], ["Si", 0.9996, 0.8333, 0.0528], ["Si", 0.0003, 0.3328, 0.0528], ["C", 0.1667, 0.5, 0.0658], ["C", 0.3333, 0.8333, 0.0658], ["C", 0.1667, 1.0, 0.0658], ["C", 0.3333, 0.3333, 0.0658], ["C", 0.5, 0.6667, 0.0658], ["C", 0.5, 0.1667, 0.0658], ["C", 0.6667, 0.5, 0.0658], ["C", 0.8333, 0.8333, 0.0658], ["C", 0.6667, 1.0, 0.0658], ["C", 0.8333, 0.3333, 0.0658], ["C", 0.0, 0.6667, 0.0658], ["C", 0.0, 0.1667, 0.0658], ["Si", 0.1667, 0.5, 0.1055], ["Si", 0.3333, 0.8333, 0.1055], ["Si", 0.1667, 1.0, 0.1055], ["Si", 0.3333, 0.3333, 0.1055], ["Si", 0.5, 0.6667, 0.1055], ["Si", 0.5, 0.1667, 0.1055], ["Si", 0.6667, 0.5, 0.1055], ["Si", 0.8333, 0.8333, 0.1055], ["Si", 0.6667, 1.0, 0.1055], ["Si", 0.8333, 0.3333, 0.1055], ["Si", 0.0, 0.6667, 0.1055], ["Si", 0.0, 0.1667, 0.1055], ["C", 0.1667, 0.6667, 0.1187], ["C", 0.3333, 0.0, 0.1187], ["C", 0.1667, 0.1667, 0.1187], ["C", 0.3333, 0.5, 0.1187], ["C", 0.5, 0.8333, 0.1187], ["C", 0.5, 0.3333, 0.1187], ["C", 0.6667, 0.6667, 0.1187], ["C", 0.8333, 0.0, 0.1187], ["C", 0.6667, 0.1667, 0.1187], ["C", 0.8333, 0.5, 0.1187], ["C", 0.0, 0.8333, 0.1187], ["C", 0.0, 0.3333, 0.1187], ["Si", 0.1667, 0.6667, 0.1583], ["Si", 0.3333, 0.0, 0.1583], ["Si", 0.1667, 0.1667, 0.1583], ["Si", 0.3333, 0.5, 0.1583], ["Si", 0.5, 0.8333, 0.1583], ["Si", 0.5, 0.3333, 0.1583], ["Si", 0.6667, 0.6667, 0.1583], ["Si", 0.8333, 0.0, 0.1583], ["Si", 0.6667, 0.1667, 0.1583], ["Si", 0.8333, 0.5, 0.1583], ["Si", 0.0, 0.8333, 0.1583], ["Si", 0.0, 0.3333, 0.1583], ["C", 1.0, 0.5, 0.1713], ["C", 0.1667, 0.8333, 0.1713], ["C", 0.0, 0.0, 0.1713], ["C", 0.1667, 0.3333, 0.1713], ["C", 0.3333, 0.6667, 0.1713], ["C", 0.3333, 0.1667, 0.1713], ["C", 0.5, 0.5, 0.1713], ["C", 0.6667, 0.8333, 0.1713], ["C", 0.5, 1.0, 0.1713], ["C", 0.6667, 0.3333, 0.1713], ["C", 0.8333, 0.6667, 0.1713], ["C", 0.8333, 0.1667, 0.1713], ["Si", 1.0, 0.5, 0.211], ["Si", 0.1667, 0.8333, 0.211], ["Si", 0.0, 0.0, 0.211], ["Si", 0.1667, 0.3333, 0.211], ["Si", 0.3333, 0.6667, 0.211], ["Si", 0.3333, 0.1667, 0.211], ["Si", 0.5, 0.5, 0.211], ["Si", 0.6667, 0.8333, 0.211], ["Si", 0.5, 1.0, 0.211], ["Si", 0.6667, 0.3333, 0.211], ["Si", 0.8333, 0.6667, 0.211], ["Si", 0.8333, 0.1667, 0.211], ["C", 0.1667, 0.6667, 0.2242], ["C", 0.3333, 0.0, 0.2242], ["C", 0.1667, 0.1667, 0.2242], ["C", 0.3333, 0.5, 0.2242], ["C", 0.5, 0.8333, 0.2242], ["C", 0.5, 0.3333, 0.2242], ["C", 0.6667, 0.6667, 0.2242], ["C", 0.8333, 0.0, 0.2242], ["C", 0.6667, 0.1667, 0.2242], ["C", 0.8333, 0.5, 0.2242], ["C", 0.0, 0.8333, 0.2242], ["C", 0.0, 0.3333, 0.2242], ["H", 0.1667, 0.6667, 0.2467], ["H", 0.3333, 0.0, 0.2467], ["H", 0.1667, 0.1667, 0.2467], ["H", 0.3333, 0.5, 0.2467], ["H", 0.5, 0.8333, 0.2467], ["H", 0.5, 0.3333, 0.2467], ["H", 0.6667, 0.6667, 0.2467], ["H", 0.8333, 0.0, 0.2467], ["H", 0.6667, 0.1667, 0.2467], ["H", 0.8333, 0.5, 0.2467], ["H", 0.0, 0.8333, 0.2467], ["H", 0.0, 0.3333, 0.2467], ["Ge", 0.6011, 0.8102, 0.7239], ["O", 0.7738, 0.9484, 0.7104], ["Ge", 0.2034, 0.5767, 0.8763], ["O", 0.28, 0.7645, 0.873], ["O", 0.5975, 0.2357, 0.7362], ["O", 0.4954, 0.8773, 0.7368], ["Ge", 0.1504, 0.6803, 0.6221], ["Ge", 0.0546, 0.7109, 0.73], ["O", 0.5045, 0.6835, 0.6981], ["O", 0.4913, 0.9851, 0.9668], ["O", 0.8315, 0.1685, 0.9667], ["O", 0.039, 0.1327, 0.7043], ["O", 0.67, 0.7453, 0.7507], ["O", 0.9951, 0.0068, 0.9672], ["O", 0.7643, 0.9078, 0.8014], ["Ge", 0.4453, 0.2346, 0.7554], ["O", 0.9582, 0.0158, 0.7579], ["O", 0.8957, 0.7572, 0.7867], ["Ge", 0.8251, 0.9557, 0.6263], ["O", 0.5562, 0.4087, 0.771], ["O", 0.8556, 0.827, 0.8461], ["Ge", 0.8062, 0.2136, 0.6443], ["O", 0.47, 0.3044, 0.6506], ["O", 0.0501, 0.6462, 0.9213], ["O", 0.1013, 0.7891, 0.8239], ["O", 0.4713, 0.4701, 0.9644], ["O", 0.1894, 0.5237, 0.6982], ["Ga", 0.4671, 0.1259, 0.6369], ["Ge", 0.2144, 0.9281, 0.6824], ["Ge", 0.1449, 0.7052, 0.7983], ["O", 0.1855, 0.1782, 0.9227], ["Ga", 0.1301, 0.1653, 0.7755], ["O", 0.4095, 0.586, 0.7913], ["O", 0.6775, 0.3457, 0.6087], ["Ge", 0.6254, 0.318, 0.929], ["Ge", 0.2734, 0.1693, 0.8313], ["O", 0.6658, 0.8521, 0.6081], ["O", 0.9555, 0.371, 0.6588], ["Ge", 0.7618, 0.0669, 0.7956], ["O", 0.497, 0.8521, 0.9147], ["O", 0.6462, 0.186, 0.6568], ["O", 0.3315, 0.1744, 0.6091], ["Ga", 0.9858, 0.8651, 0.8178], ["Ge", 0.3217, 0.3249, 0.6331], ["O", 0.8718, 0.4173, 0.7715], ["O", 0.8342, 0.1663, 0.6094], ["O", 0.2806, 0.229, 0.7521], ["O", 0.8968, 0.2234, 0.812], ["O", 0.8722, 0.0645, 0.9175], ["O", 0.8113, 0.8271, 0.6524], ["O", 0.0196, 0.5049, 0.9681], ["Ga", 0.5441, 0.0385, 0.7567], ["O", 0.3964, 0.0648, 0.7691], ["O", 0.1613, 0.8345, 0.6063], ["O", 0.1104, 0.0685, 0.8103], ["O", 0.6317, 0.5817, 0.8194], ["Ge", 0.0125, 0.7563, 0.9428], ["O", 0.1603, 0.8363, 0.9662], ["Ga", 0.6363, 0.4533, 0.6338], ["O", 0.3083, 0.6798, 0.6103], ["Ge", 0.9876, 0.3688, 0.7875], ["Ge", 0.0059, 0.0344, 0.9313], ["O", 0.0191, 0.503, 0.8685], ["O", 0.3332, 0.3257, 0.811], ["O", 0.7385, 0.4616, 0.9076], ["O", 0.6573, 0.1722, 0.9209], ["O", 0.5431, 0.7684, 0.84], ["Ge", 0.3773, 0.6501, 0.8228], ["O", 0.3263, 0.164, 0.9681], ["O", 0.0114, 0.5169, 0.6073], ["O", 0.1978, 0.7985, 0.7072], ["O", 0.5051, 0.4855, 0.61], ["O", 0.1871, 0.1962, 0.6576], ["O", 0.2769, 0.0846, 0.704], ["O", 0.8562, 0.6759, 0.9644], ["O", 0.6405, 0.8316, 0.9649], ["O", 0.3337, 0.6784, 0.9652], ["O", 0.382, 0.0963, 0.8317], ["O", 0.9999, 0.877, 0.9192], ["O", 0.8441, 0.0703, 0.6555], ["Ge", 0.0047, 0.4283, 0.6929], ["O", 0.1817, 0.3362, 0.9648], ["Ga", 0.4551, 0.979, 0.828], ["O", 0.5409, 0.0081, 0.8623], ["O", 0.985, 0.0014, 0.6082], ["Ga", 0.9138, 0.4915, 0.8982], ["Ga", 0.1278, 0.5207, 0.9382], ["O", 0.2795, 0.5251, 0.8491], ["Ge", 0.3258, 0.305, 0.949], ["O", 0.3338, 0.9607, 0.6562], ["Ga", 0.9069, 0.1255, 0.7329], ["Ge", 0.4899, 0.8365, 0.9503], ["Ge", 0.2253, 0.2085, 0.6933], ["Ga", 0.7949, 0.3553, 0.7373], ["O", 0.3431, 0.3804, 0.7065], ["O", 0.334, 0.7855, 0.8113], ["O", 0.9523, 0.3622, 0.9201], ["O", 0.0647, 0.685, 0.6532], ["Ge", 0.489, 0.4765, 0.7964], ["O", 0.2369, 0.1906, 0.8658], ["O", 0.5008, 0.0249, 0.6089], ["O", 0.6613, 0.3417, 0.965], ["O", 0.5872, 0.0385, 0.7992], ["O", 0.7567, 0.105, 0.759], ["O", 0.8489, 0.6807, 0.6106], ["Ge", 0.9091, 0.7193, 0.6479], ["Ga", 0.3065, 0.1477, 0.8961], ["Ge", 0.3515, 0.5246, 0.6869], ["O", 0.9308, 0.7724, 0.729], ["O", 0.7666, 0.5581, 0.6609], ["Ge", 0.6963, 0.7664, 0.8277], ["O", 0.9399, 0.5285, 0.715], ["O", 0.1359, 0.721, 0.7623], ["Ge", 0.4213, 0.9174, 0.8891], ["O", 0.1117, 0.5275, 0.8052], ["O", 0.4518, 0.3005, 0.9208], ["O", 0.0295, 0.8809, 0.6738], ["O", 0.2454, 0.5346, 0.9098], ["O", 0.3452, 0.0093, 0.9058], ["Ga", 0.9088, 0.9678, 0.6821], ["O", 0.3561, 0.4929, 0.652], ["Ge", 0.8564, 0.8213, 0.7571], ["O", 0.1909, 0.3332, 0.6096], ["O", 0.0621, 0.2912, 0.7649], ["O", 0.8881, 0.2767, 0.7154], ["Ge", 0.8244, 0.1893, 0.9308]]}, "structure_after_r2scan": {"lattice_angstrom": [[9.228, 5.328, 0.0], [-9.228, 5.328, 0.0], [0.0, 0.0, 47.727]], "sites_fractional": [["Si", 0.0011, 0.5005, 0.573], ["Si", 0.1677, 0.8361, 0.572], ["Si", 0.999, 0.0009, 0.573], ["Si", 0.1717, 0.332, 0.5757], ["Si", 0.3309, 0.6681, 0.575], ["Si", 0.3319, 0.1656, 0.5738], ["Si", 0.5024, 0.497, 0.5755], ["Si", 0.6639, 0.8344, 0.5732], ["Si", 0.4998, 0.0045, 0.5751], ["Si", 0.6684, 0.3343, 0.5742], ["Si", 0.8399, 0.6695, 0.5753], ["Si", 0.8329, 0.1689, 0.574], ["C", 0.1671, 0.6673, 0.5599], ["C", 0.3342, 0.0018, 0.5604], ["C", 0.166, 0.1661, 0.5607], ["C", 0.3364, 0.5022, 0.5627], ["C", 0.4976, 0.8343, 0.5618], ["C", 0.5004, 0.3325, 0.5609], ["C", 0.6689, 0.667, 0.5626], ["C", 0.832, 0.0015, 0.5607], ["C", 0.6682, 0.1684, 0.561], ["C", 0.8346, 0.5018, 0.5611], ["C", 0.0002, 0.8353, 0.5605], ["C", 0.003, 0.3331, 0.5621], ["Si", 0.167, 0.6666, 0.521], ["Si", 0.3338, 0.0007, 0.5213], ["Si", 0.1665, 0.1665, 0.5215], ["Si", 0.334, 0.5004, 0.5223], ["Si", 0.499, 0.8333, 0.5219], ["Si", 0.5, 0.333, 0.5217], ["Si", 0.667, 0.666, 0.5221], ["Si", 0.833, 0.0006, 0.5213], ["Si", 0.6668, 0.1669, 0.5216], ["Si", 0.8333, 0.5005, 0.5216], ["Si", 0.9996, 0.8333, 0.5212], ["Si", 0.0007, 0.333, 0.5219], ["C", 0.1667, 0.5, 0.5084], ["C", 0.3333, 0.8333, 0.5084], ["C", 0.1667, 1.0, 0.5084], ["C", 0.3333, 0.3333, 0.5084], ["C", 0.5, 0.6667, 0.5084], ["C", 0.5, 0.1667, 0.5084], ["C", 0.6667, 0.5, 0.5084], ["C", 0.8333, 0.8333, 0.5084], ["C", 0.6667, 1.0, 0.5084], ["C", 0.8333, 0.3333, 0.5084], ["C", 0.0, 0.6667, 0.5084], ["C", 0.0, 0.1667, 0.5084], ["Si", 0.1667, 0.5, 0.4687], ["Si", 0.3333, 0.8333, 0.4687], ["Si", 0.1667, 1.0, 0.4687], ["Si", 0.3333, 0.3333, 0.4687], ["Si", 0.5, 0.6667, 0.4687], ["Si", 0.5, 0.1667, 0.4687], ["Si", 0.6667, 0.5, 0.4687], ["Si", 0.8333, 0.8333, 0.4687], ["Si", 0.6667, 1.0, 0.4687], ["Si", 0.8333, 0.3333, 0.4687], ["Si", 0.0, 0.6667, 0.4687], ["Si", 0.0, 0.1667, 0.4687], ["C", 0.1667, 0.6667, 0.4555], ["C", 0.3333, 0.0, 0.4555], ["C", 0.1667, 0.1667, 0.4555], ["C", 0.3333, 0.5, 0.4555], ["C", 0.5, 0.8333, 0.4555], ["C", 0.5, 0.3333, 0.4555], ["C", 0.6667, 0.6667, 0.4555], ["C", 0.8333, 0.0, 0.4555], ["C", 0.6667, 0.1667, 0.4555], ["C", 0.8333, 0.5, 0.4555], ["C", 0.0, 0.8333, 0.4555], ["C", 0.0, 0.3333, 0.4555], ["Si", 0.1667, 0.6667, 0.4159], ["Si", 0.3333, 0.0, 0.4159], ["Si", 0.1667, 0.1667, 0.4159], ["Si", 0.3333, 0.5, 0.4159], ["Si", 0.5, 0.8333, 0.4159], ["Si", 0.5, 0.3333, 0.4159], ["Si", 0.6667, 0.6667, 0.4159], ["Si", 0.8333, 0.0, 0.4159], ["Si", 0.6667, 0.1667, 0.4159], ["Si", 0.8333, 0.5, 0.4159], ["Si", 0.0, 0.8333, 0.4159], ["Si", 0.0, 0.3333, 0.4159], ["C", 1.0, 0.5, 0.4028], ["C", 0.1667, 0.8333, 0.4028], ["C", 0.0, 0.0, 0.4028], ["C", 0.1667, 0.3333, 0.4028], ["C", 0.3333, 0.6667, 0.4028], ["C", 0.3333, 0.1667, 0.4028], ["C", 0.5, 0.5, 0.4028], ["C", 0.6667, 0.8333, 0.4028], ["C", 0.5, 1.0, 0.4028], ["C", 0.6667, 0.3333, 0.4028], ["C", 0.8333, 0.6667, 0.4028], ["C", 0.8333, 0.1667, 0.4028], ["Si", 1.0, 0.5, 0.3632], ["Si", 0.1667, 0.8333, 0.3632], ["Si", 0.0, 0.0, 0.3632], ["Si", 0.1667, 0.3333, 0.3632], ["Si", 0.3333, 0.6667, 0.3632], ["Si", 0.3333, 0.1667, 0.3632], ["Si", 0.5, 0.5, 0.3632], ["Si", 0.6667, 0.8333, 0.3632], ["Si", 0.5, 1.0, 0.3632], ["Si", 0.6667, 0.3333, 0.3632], ["Si", 0.8333, 0.6667, 0.3632], ["Si", 0.8333, 0.1667, 0.3632], ["C", 0.1667, 0.6667, 0.35], ["C", 0.3333, 0.0, 0.35], ["C", 0.1667, 0.1667, 0.35], ["C", 0.3333, 0.5, 0.35], ["C", 0.5, 0.8333, 0.35], ["C", 0.5, 0.3333, 0.35], ["C", 0.6667, 0.6667, 0.35], ["C", 0.8333, 0.0, 0.35], ["C", 0.6667, 0.1667, 0.35], ["C", 0.8333, 0.5, 0.35], ["C", 0.0, 0.8333, 0.35], ["C", 0.0, 0.3333, 0.35], ["H", 0.1667, 0.6667, 0.3275], ["H", 0.3333, 0.0, 0.3275], ["H", 0.1667, 0.1667, 0.3275], ["H", 0.3333, 0.5, 0.3275], ["H", 0.5, 0.8333, 0.3275], ["H", 0.5, 0.3333, 0.3275], ["H", 0.6667, 0.6667, 0.3275], ["H", 0.8333, 0.0, 0.3275], ["H", 0.6667, 0.1667, 0.3275], ["H", 0.8333, 0.5, 0.3275], ["H", 0.0, 0.8333, 0.3275], ["H", 0.0, 0.3333, 0.3275], ["Si", 0.003, 0.4992, 0.0007], ["Si", 0.1647, 0.8328, 0.0003], ["Si", 0.998, 0.0007, 0.0011], ["Si", 0.1664, 0.3328, 0.0001], ["Si", 0.3314, 0.6664, 0.001], ["Si", 0.3311, 0.1633, 0.0019], ["Si", 0.4945, 0.4933, 0.9985], ["Si", 0.6634, 0.8311, 0.9997], ["Si", 0.4978, 0.9971, 0.0008], ["Si", 0.6647, 0.3323, 0.9991], ["Si", 0.8376, 0.6669, 0.9983], ["Si", 0.8309, 0.1648, 0.0005], ["C", 0.1667, 0.6675, 0.0138], ["C", 0.3321, 0.9977, 0.0134], ["C", 0.1653, 0.167, 0.0137], ["C", 0.3323, 0.4994, 0.0128], ["C", 0.4987, 0.8313, 0.0139], ["C", 0.4994, 0.3321, 0.0132], ["C", 0.6656, 0.6628, 0.0105], ["C", 0.8298, 0.9975, 0.0132], ["C", 0.6647, 0.1662, 0.0127], ["C", 0.8334, 0.4987, 0.0121], ["C", 0.9988, 0.8336, 0.0133], ["C", 0.9996, 0.3305, 0.0131], ["Si", 0.1669, 0.6671, 0.053], ["Si", 0.333, 0.9993, 0.053], ["Si", 0.1662, 0.1671, 0.0531], ["Si", 0.3332, 0.4998, 0.0527], ["Si", 0.4997, 0.8329, 0.0531], ["Si", 0.5004, 0.3336, 0.0527], ["Si", 0.6664, 0.6655, 0.0518], ["Si", 0.8323, 0.9992, 0.0528], ["Si", 0.6662, 0.1668, 0.0526], ["Si", 0.8332, 0.4998, 0.0522], ["Si", 0.9995, 0.833, 0.0527], ["Si", 0.0002, 0.3326, 0.0528], ["C", 0.1667, 0.5, 0.0658], ["C", 0.3333, 0.8333, 0.0658], ["C", 0.1667, 1.0, 0.0658], ["C", 0.3333, 0.3333, 0.0658], ["C", 0.5, 0.6667, 0.0658], ["C", 0.5, 0.1667, 0.0658], ["C", 0.6667, 0.5, 0.0658], ["C", 0.8333, 0.8333, 0.0658], ["C", 0.6667, 1.0, 0.0658], ["C", 0.8333, 0.3333, 0.0658], ["C", 0.0, 0.6667, 0.0658], ["C", 0.0, 0.1667, 0.0658], ["Si", 0.1667, 0.5, 0.1055], ["Si", 0.3333, 0.8333, 0.1055], ["Si", 0.1667, 1.0, 0.1055], ["Si", 0.3333, 0.3333, 0.1055], ["Si", 0.5, 0.6667, 0.1055], ["Si", 0.5, 0.1667, 0.1055], ["Si", 0.6667, 0.5, 0.1055], ["Si", 0.8333, 0.8333, 0.1055], ["Si", 0.6667, 1.0, 0.1055], ["Si", 0.8333, 0.3333, 0.1055], ["Si", 0.0, 0.6667, 0.1055], ["Si", 0.0, 0.1667, 0.1055], ["C", 0.1667, 0.6667, 0.1187], ["C", 0.3333, 0.0, 0.1187], ["C", 0.1667, 0.1667, 0.1187], ["C", 0.3333, 0.5, 0.1187], ["C", 0.5, 0.8333, 0.1187], ["C", 0.5, 0.3333, 0.1187], ["C", 0.6667, 0.6667, 0.1187], ["C", 0.8333, 0.0, 0.1187], ["C", 0.6667, 0.1667, 0.1187], ["C", 0.8333, 0.5, 0.1187], ["C", 0.0, 0.8333, 0.1187], ["C", 0.0, 0.3333, 0.1187], ["Si", 0.1667, 0.6667, 0.1583], ["Si", 0.3333, 0.0, 0.1583], ["Si", 0.1667, 0.1667, 0.1583], ["Si", 0.3333, 0.5, 0.1583], ["Si", 0.5, 0.8333, 0.1583], ["Si", 0.5, 0.3333, 0.1583], ["Si", 0.6667, 0.6667, 0.1583], ["Si", 0.8333, 0.0, 0.1583], ["Si", 0.6667, 0.1667, 0.1583], ["Si", 0.8333, 0.5, 0.1583], ["Si", 0.0, 0.8333, 0.1583], ["Si", 0.0, 0.3333, 0.1583], ["C", 1.0, 0.5, 0.1713], ["C", 0.1667, 0.8333, 0.1713], ["C", 0.0, 0.0, 0.1713], ["C", 0.1667, 0.3333, 0.1713], ["C", 0.3333, 0.6667, 0.1713], ["C", 0.3333, 0.1667, 0.1713], ["C", 0.5, 0.5, 0.1713], ["C", 0.6667, 0.8333, 0.1713], ["C", 0.5, 1.0, 0.1713], ["C", 0.6667, 0.3333, 0.1713], ["C", 0.8333, 0.6667, 0.1713], ["C", 0.8333, 0.1667, 0.1713], ["Si", 1.0, 0.5, 0.211], ["Si", 0.1667, 0.8333, 0.211], ["Si", 0.0, 0.0, 0.211], ["Si", 0.1667, 0.3333, 0.211], ["Si", 0.3333, 0.6667, 0.211], ["Si", 0.3333, 0.1667, 0.211], ["Si", 0.5, 0.5, 0.211], ["Si", 0.6667, 0.8333, 0.211], ["Si", 0.5, 1.0, 0.211], ["Si", 0.6667, 0.3333, 0.211], ["Si", 0.8333, 0.6667, 0.211], ["Si", 0.8333, 0.1667, 0.211], ["C", 0.1667, 0.6667, 0.2242], ["C", 0.3333, 0.0, 0.2242], ["C", 0.1667, 0.1667, 0.2242], ["C", 0.3333, 0.5, 0.2242], ["C", 0.5, 0.8333, 0.2242], ["C", 0.5, 0.3333, 0.2242], ["C", 0.6667, 0.6667, 0.2242], ["C", 0.8333, 0.0, 0.2242], ["C", 0.6667, 0.1667, 0.2242], ["C", 0.8333, 0.5, 0.2242], ["C", 0.0, 0.8333, 0.2242], ["C", 0.0, 0.3333, 0.2242], ["H", 0.1667, 0.6667, 0.2467], ["H", 0.3333, 0.0, 0.2467], ["H", 0.1667, 0.1667, 0.2467], ["H", 0.3333, 0.5, 0.2467], ["H", 0.5, 0.8333, 0.2467], ["H", 0.5, 0.3333, 0.2467], ["H", 0.6667, 0.6667, 0.2467], ["H", 0.8333, 0.0, 0.2467], ["H", 0.6667, 0.1667, 0.2467], ["H", 0.8333, 0.5, 0.2467], ["H", 0.0, 0.8333, 0.2467], ["H", 0.0, 0.3333, 0.2467], ["Ge", 0.6067, 0.7683, 0.7239], ["O", 0.7747, 0.9124, 0.7104], ["Ge", 0.2053, 0.5571, 0.8783], ["O", 0.2895, 0.7447, 0.8728], ["O", 0.6031, 0.1982, 0.7388], ["O", 0.4996, 0.8302, 0.7381], ["Ge", 0.1545, 0.6737, 0.6212], ["Ge", 0.0654, 0.673, 0.7298], ["O", 0.5095, 0.6429, 0.6982], ["O", 0.4921, 0.9806, 0.9664], ["O", 0.8325, 0.164, 0.9666], ["O", 0.039, 0.1051, 0.7037], ["O", 0.678, 0.7011, 0.7498], ["O", 0.9954, 0.009, 0.9673], ["O", 0.7667, 0.8645, 0.8021], ["Ge", 0.4517, 0.1894, 0.7592], ["O", 0.9637, 0.9723, 0.7569], ["O", 0.901, 0.7166, 0.7872], ["Ge", 0.8237, 0.9401, 0.6256], ["O", 0.5613, 0.3554, 0.7776], ["O", 0.8706, 0.794, 0.8468], ["Ge", 0.8053, 0.1977, 0.6439], ["O", 0.4662, 0.2839, 0.65], ["O", 0.0513, 0.6446, 0.9202], ["O", 0.116, 0.7542, 0.8225], ["O", 0.4701, 0.4662, 0.9638], ["O", 0.19, 0.482, 0.7007], ["Ga", 0.4677, 0.1095, 0.6374], ["Ge", 0.205, 0.8887, 0.6808], ["Ge", 0.1576, 0.6644, 0.7978], ["O", 0.1861, 0.1752, 0.9224], ["Ga", 0.1294, 0.1183, 0.7749], ["O", 0.4244, 0.5481, 0.7949], ["O", 0.6765, 0.3357, 0.6082], ["Ge", 0.6278, 0.3086, 0.9289], ["Ge", 0.2763, 0.1265, 0.8322], ["O", 0.6635, 0.8453, 0.6077], ["O", 0.9562, 0.3513, 0.6596], ["Ge", 0.7644, 0.024, 0.7967], ["O", 0.5049, 0.8378, 0.9154], ["O", 0.6465, 0.1698, 0.6572], ["O", 0.325, 0.1632, 0.6081], ["Ga", 0.9951, 0.8248, 0.8179], ["Ge", 0.3136, 0.3011, 0.6319], ["O", 0.8781, 0.3752, 0.7723], ["O", 0.8346, 0.1601, 0.6091], ["O", 0.2949, 0.1988, 0.7558], ["O", 0.9012, 0.1811, 0.8125], ["O", 0.8708, 0.0541, 0.917], ["O", 0.8109, 0.8111, 0.6512], ["O", 0.0229, 0.505, 0.9673], ["Ga", 0.5489, 0.993, 0.7571], ["O", 0.392, 0.0088, 0.7669], ["O", 0.1608, 0.8265, 0.6061], ["O", 0.1159, 0.0298, 0.8102], ["O", 0.6453, 0.546, 0.8227], ["Ge", 0.0156, 0.749, 0.9427], ["O", 0.1619, 0.835, 0.966], ["Ga", 0.6299, 0.4379, 0.6331], ["O", 0.3111, 0.6726, 0.6098], ["Ge", 0.9931, 0.3264, 0.7881], ["Ge", 0.0056, 0.0279, 0.9316], ["O", 0.0232, 0.4867, 0.8698], ["O", 0.3412, 0.2997, 0.8188], ["O", 0.7406, 0.4484, 0.907], ["O", 0.6576, 0.1617, 0.9201], ["O", 0.5552, 0.7355, 0.8426], ["Ge", 0.3888, 0.6154, 0.8257], ["O", 0.3225, 0.1609, 0.9679], ["O", 0.0123, 0.5114, 0.6072], ["O", 0.1999, 0.7617, 0.7055], ["O", 0.5035, 0.4754, 0.61], ["O", 0.1818, 0.1674, 0.6567], ["O", 0.2667, 0.0438, 0.7033], ["O", 0.8575, 0.6748, 0.9639], ["O", 0.6445, 0.8299, 0.9652], ["O", 0.3371, 0.673, 0.9656], ["O", 0.3937, 0.0698, 0.8232], ["O", 0.011, 0.8778, 0.9193], ["O", 0.8414, 0.0531, 0.6551], ["Ge", 0.0071, 0.3882, 0.6941], ["O", 0.1808, 0.3406, 0.964], ["Ga", 0.4552, 0.9426, 0.8282], ["O", 0.5376, 0.9894, 0.8628], ["O", 0.9841, 0.9936, 0.6077], ["Ga", 0.9215, 0.4851, 0.8998], ["Ga", 0.1326, 0.4794, 0.9418], ["O", 0.2829, 0.4991, 0.8522], ["Ge", 0.3293, 0.3026, 0.9483], ["O", 0.3326, 0.9386, 0.6553], ["Ga", 0.9083, 0.0853, 0.7331], ["Ge", 0.4917, 0.8303, 0.9512], ["Ge", 0.2245, 0.1725, 0.6919], ["Ga", 0.7996, 0.319, 0.7381], ["O", 0.344, 0.3403, 0.7066], ["O", 0.3451, 0.7461, 0.8116], ["O", 0.9565, 0.3495, 0.9209], ["O", 0.0695, 0.6768, 0.6527], ["Ge", 0.497, 0.4328, 0.8015], ["O", 0.2246, 0.1174, 0.8665], ["O", 0.5001, 0.0171, 0.6084], ["O", 0.6607, 0.335, 0.9648], ["O", 0.5903, 0.9972, 0.7998], ["O", 0.76, 0.0587, 0.7599], ["O", 0.8493, 0.6719, 0.6101], ["Ge", 0.9063, 0.7004, 0.6471], ["Ga", 0.3003, 0.1173, 0.8998], ["Ge", 0.3517, 0.4865, 0.6879], ["O", 0.9392, 0.7302, 0.7297], ["O", 0.7639, 0.5398, 0.6599], ["Ge", 0.7068, 0.7306, 0.8299], ["O", 0.9454, 0.4897, 0.7163], ["O", 0.15, 0.6781, 0.7616], ["Ge", 0.4232, 0.8969, 0.8904], ["O", 0.1204, 0.4861, 0.8051], ["O", 0.4515, 0.2855, 0.9204], ["O", 0.0216, 0.8527, 0.6744], ["O", 0.2491, 0.5186, 0.9117], ["O", 0.3461, 0.9833, 0.9085], ["Ga", 0.9072, 0.9471, 0.6807], ["O", 0.3483, 0.4639, 0.6527], ["Ge", 0.8625, 0.7779, 0.7572], ["O", 0.1879, 0.3229, 0.6094], ["O", 0.0633, 0.246, 0.7651], ["O", 0.8852, 0.2352, 0.7158], ["Ge", 0.8224, 0.1772, 0.9308]]}, "definitions": "The barrier for holes is the channel's valence edge less the insulator's, and that for electrons is the insulator's conduction edge less the channel's. By our own rule, the glass's valence edge passes over one filled level for every 20 anions, which in oxides usually puts it 0.2 to 0.7 eV under the highest, and with nitrogen can put it further. Its conduction edge passes over up to as many empty levels that are spread over fewer than ten atoms.", "run_times": ["r²SCAN and HSE06 on the channel's crystal (8 atoms): 8 s on 16 vCPUs (Intel Xeon).", "melt, quench and vibrations of the glass with PET-MAD, 6 runs (114 atoms): 1,743 to 1,894 s each on 4 vCPUs (AMD EPYC).", "r²SCAN relaxation of the glass in the DFT code, 6 runs (114 atoms): 150 to 1,273 s each on 16 vCPUs (Intel Xeon).", "levels of the glass in the DFT code, once with HSE06 and twice with dielectric-dependent PBE0, 6 runs (114 atoms): 797 to 2,028 s each on 16 vCPUs (AMD EPYC, Intel Xeon).", "melt and quench of the insulator on the channel with PET-MAD, 10 runs (294 atoms): 966 to 7,443 s each on 16 vCPUs (AMD EPYC, Intel Xeon).", "r²SCAN relaxation of the stack in the DFT code, 10 runs (390 atoms): 240 to 1,177 s each on 16 vCPUs (Intel Xeon)."]}